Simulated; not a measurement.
{"formula": "YCr2Al20", "space_group": "Fd-3m", "property": "Raman spectrum", "method": {"name": "harmonic modes at Γ, from force constants by displacements in r²SCAN", "program": "The DFT code, with our own scripts for the modes and their symmetries", "known_error": "In our tests on 8 metals, half of 23 measured Raman lines were met within 2.1%, but three were 13 to 15% off."}, "notes": ["The lines' areas aren't calculated.", "Scattering by magnons is left out.", "The k-points can move a metal's low modes far: in our tests a denser mesh raised one by half in one metal, and made a large imaginary one real in another.", "The remaining notes are on the crystal's structure and ground state.", "r²SCAN puts the magnetic metals Cr, Fe and Co too low in energy beside many of their compounds, so one that has been made can seem unstable, most of all where that element is among its competing phases.", "r²SCAN can give a metal moments that are too large, or that the real one lacks, and can choose the wrong order."], "caution": "Some of these results are doubtful; see the notes after them.", "structure": {"origin_choice": 2, "cell": {"a": 14.351}, "sites": [["Y", "8a", 0.125, 0.125, 0.125], ["Cr", "16d", 0.5, 0.5, 0.5], ["Al", "16c", 0, 0, 0], ["Al", "48f", 0.4885, 0.125, 0.125], ["Al", "96g", 0.0584, 0.0584, 0.3264]], "relaxed_in": "r²SCAN", "starting_structure": "a calculated one from the Materials Project"}, "values": {"lines_allowed_by_symmetry": 16, "strongest_line_cm-1": null, "strongest_line_percent_of_area": null, "strongest_line_efficiency_1e-9_per_cm_per_sr": null, "total_efficiency_1e-9_per_cm_per_sr": null, "lines": [{"frequency_cm-1": 119, "symmetry": "T2g", "kinetic_energy_and_motion": "Y 89%"}, {"frequency_cm-1": 157, "symmetry": "Eg", "kinetic_energy_and_motion": "Al 100%"}, {"frequency_cm-1": 170, "symmetry": "T2g", "kinetic_energy_and_motion": "Al 96%"}, {"frequency_cm-1": 201, "symmetry": "T2g", "kinetic_energy_and_motion": "Al 98%"}, {"frequency_cm-1": 215, "symmetry": "Eg", "kinetic_energy_and_motion": "Al 100%"}, {"frequency_cm-1": 231, "symmetry": "T2g", "kinetic_energy_and_motion": "Al 98%"}, {"frequency_cm-1": 259, "symmetry": "T2g", "kinetic_energy_and_motion": "Al 98%"}, {"frequency_cm-1": 271, "symmetry": "A1g", "kinetic_energy_and_motion": "Al 100%"}, {"frequency_cm-1": 286, "symmetry": "Eg", "kinetic_energy_and_motion": "Al 100%"}, {"frequency_cm-1": 309, "symmetry": "T2g", "kinetic_energy_and_motion": "Al 100%"}, {"frequency_cm-1": 317, "symmetry": "A1g", "kinetic_energy_and_motion": "Al 100%"}, {"frequency_cm-1": 326, "symmetry": "T2g", "kinetic_energy_and_motion": "Al 100%"}, {"frequency_cm-1": 333, "symmetry": "T2g", "kinetic_energy_and_motion": "Al 100%"}, {"frequency_cm-1": 335, "symmetry": "Eg", "kinetic_energy_and_motion": "Al 100%"}, {"frequency_cm-1": 386, "symmetry": "A1g", "kinetic_energy_and_motion": "Al 100%"}, {"frequency_cm-1": 406, "symmetry": "T2g", "kinetic_energy_and_motion": "Al 100%"}], "optical_modes_by_where_symmetry_allows_them": {"Raman": "3A1g + 4Eg + 9T2g", "infrared": "12T1u", "neither Raman nor infrared": "A1u + A2g + 5A2u + 6Eu + 6T1g + 8T2u"}}, "ground_state": {"method": "r²SCAN", "program": "dft", "energy_above_hull_meV_per_atom": 10, "magnetic_order": "ferromagnetic"}, "notes_on_the_results": {"notes": ["In r²SCAN the crystal has no gap, so any laser would be in resonance.", "A separate calculation of its harmonic spectrum, by frozen waves, found no imaginary mode at its own wavevectors."]}, "run_times": {"this_property": ["r²SCAN finite-difference Γ-point phonons with their ground state (46 atoms, 5×5×5 k-mesh, spin-polarised): 21 min on 16 vCPUs (AMD EPYC)."]}}